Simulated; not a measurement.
{"formula": "Y3Cu3Sb4", "space_group": "I-43d", "property": "effective masses", "method": {"name": "r²SCAN without spin–orbit coupling or phonons, as the bare bands' conductivity masses, averaged over each edge's carriers at 300 K", "program": "The DFT code and BoltzTraP2 26.3.1", "known_error": "In our tests against HSE06 with spin–orbit coupling, r²SCAN's mean masses were 8% off for the electrons of 12 semiconductors and 13% off for the holes of nine, which were mostly too light."}, "notes": ["The distance to the next band is the least at one k-point, among the states within 0.1 eV of the edge.", "Spin–orbit coupling on its heavy atoms can change the masses markedly.", "Spin–orbit coupling splits a degenerate valence top, and in our tests on nine cubic crystals made the holes' density-of-states mass 1.8 times lighter.", "Coordinates of k are in the reciprocal axes of the conventional cell."], "caution": "The crystal's structure or ground state is in some doubt; see the notes after the results.", "values": {"electron_mass_mₑ": 0.29, "electron_density_of_states_mass_mₑ": 0.43, "effective_density_of_conduction_states_at_300_K_per_cm3": 7.1e+18, "conduction_bottom_at": "Γ", "distance_to_the_next_conduction_band_eV": 0.0, "hole_mass_mₑ": 0.88, "hole_density_of_states_mass_mₑ": 3.9, "effective_density_of_valence_states_at_300_K_per_cm3": 1.9e+20, "valence_top_at": "near k = (0.22, 0.03, 0)", "distance_to_the_next_valence_band_eV": 0.0}, "structure": {"cell": {"a": 9.569}, "sites": [["Y", "12a", 0.375, 0, 0.25], ["Cu", "12b", 0.875, 0, 0.25], ["Sb", "16c", 0.0782, 0.0782, 0.0782]], "relaxed_in": "r²SCAN", "starting_structure": "a calculated one from the Materials Project"}, "ground_state": {"method": "r²SCAN", "program": "dft", "energy_above_hull_meV_per_atom": 8, "magnetic_order": "none"}, "notes_on_the_results": {"notes": ["Two bands meet at the conduction bottom.", "Two bands meet at the valence top.", "The remaining notes are on the crystal's structure and ground state.", "In r²SCAN, a gap as narrow as this crystal's is often half the real one, or less."]}, "run_times": {"this_property": ["r²SCAN single point with band energies, 2 runs (20 atoms, 4×4×4 k-mesh): 24 s (bands at 1 k-point) and 35 s (bands at 10 k-points) on 4 vCPUs (AMD EPYC).", "r²SCAN single point with band energies, 5 runs (20 atoms, 4×4×4 k-mesh): from 32 s (bands at 58 k-points) to 1.8 min (bands at 320 k-points) on 16 vCPUs (AMD EPYC), summing to 5.3 min.", "BoltzTraP2, band interpolation and Boltzmann transport (20 atoms, 5 bands, 257 irreducible k-points): 5 s on 4 vCPUs (AMD EPYC).", "Together these used 90 vCPU-minutes."]}}